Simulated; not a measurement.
{"material": "amorphous Zn₃₇In₃₅Si₂₈ oxide", "family": "amorphous oxide semiconductors", "design": {"base": "Zn", "second": "In", "second_percent": 35, "third": "Si", "third_percent": 28, "fourth": null, "fourth_percent": 0}, "nominal_atomic_percent": {"In": 14.26, "O": 59.27, "Si": 11.41, "Zn": 15.07}, "method": "One cell of this glass, which learned potentials quenched from the melt and DFT then relaxed. One cell's values scatter about the glass's. Springs kept the hot anions from pairing. So fast a quench leaves more disorder than a real glass has, and the composition may really crystallise or unmix. VASP then calculated the cells in r²SCAN+rVV10 at one k-point, without spin. A cell counts as relaxed if no force is over 0.15 eV/Å. A learned potential proposes how the ions follow a strain or a field, and directions in which it slides are pinned. That can leave one cell's modulus a fifth too high. The moduli are Voigt's averages, an upper bound. Neighbours are counted within 1.32 times the cation's usual distance to its three nearest anions, and their means are over the cations. The mean bond length averages each kind of bond's median. The formation energy is from the elements' crystals and molecules, whose runs had their own cutoff and k-meshes, with no correction. The electrons' responses are plain r²SCAN's. ε∞ is from our DFT code, by perturbation theory on a 3×3×3 mesh, with the cells as VASP had relaxed them. The ions' part of κ is VASP's, with Born charges from a finite field at one k-point. The spectrum is VASP's, of independent electrons on a 3×3×3 mesh, with the empty bands raised by HSE06's shift. Tauc's line is fitted where α is 30,000 to 200,000 per cm, and no gap is given where it ends well below the cells' lowest transitions. The index is at 633 nm, from our DFT code's ε∞, with that spectrum's dispersion.", "check_against_measurements": {"summary": "Against measurements on dense films and bulk glasses of oxides and oxynitrides, this method's mean error, and its root-mean-square error in a change, were: density 1% low and 5% (45 cases); Young's modulus 18% low and 21% (29 cases); index 1% high and 3% (34 cases); dielectric constant κ 3% low and 37% (76 cases); Tauc gap 13% low and 23% (31 cases, and 1 with no value). Over amorphous materials of all sorts, they were 1% high and 2% for 50 bond lengths, and 1% high and 13% for 53 coordination numbers. No formation energy or thermal conductivity was compared. Those cases had ε∞ from VASP's finite field at one k-point, so the index and κ with our DFT code's ε∞ haven't been compared with measurements.", "properties": {"density": {"bar": "met", "least_change_taken_as_resolved": "12%"}, "Young's modulus": {"bar": "missed, with an error in a change of 21% (23% among films), against a bar of 11% and 64% for predicting no change", "least_change_taken_as_resolved": "26%"}, "refractive index": {"bar": "missed, with an error in a change of 4.1% among films, against a bar of 3.5% and 19% for predicting no change", "least_change_taken_as_resolved": "7%"}, "dielectric constant κ": {"bar": "missed, with an error in a change of 37% (45% among films), against a bar of 15% and 90% for predicting no change", "least_change_taken_as_resolved": "57%"}, "mean bond length": {"bar": "missed, with an error in a change of 2.7% among films, against a bar of 2% and 22% for predicting no change", "least_change_taken_as_resolved": "4%"}, "mean coordination number": {"bar": "missed, with an error in a change of 13% (15% among films), against a bar of 10% and 69% for predicting no change", "least_change_taken_as_resolved": "17%"}}}, "atoms_in_the_cell": {"In": 14, "O": 58, "Si": 11, "Zn": 15}, "density_g_per_cm3": 5.199, "youngs_modulus_gpa": 83.472, "mean_coordination": 4.65, "mean_bond_length_angstrom": 1.971, "formation_energy_ev_per_atom": -2.112, "static_dielectric_constant": 10.857, "refractive_index": 1.919, "bulk_modulus_gpa": 85.042, "shear_modulus_gpa": 31.23, "electronic_dielectric_constant": 3.561, "hse06_gap_between_levels_at_gamma_ev": 2.999, "failures": [], "structure_from_the_learned_potential": {"cubic_cell_side_angstrom": 10.718, "positions_angstrom": {"In": [[4.47, 9.947, 8.421], [8.831, 8.921, 7.352], [1.444, 10.317, 7.2], [9.525, 1.722, 8.683], [4.177, 1.463, 5.392], [10.489, 0.082, 3.345], [0.942, 5.158, 3.304], [9.179, 4.231, 1.366], [1.607, 0.181, 10.413], [9.172, 3.329, 5.071], [6.938, 8.292, 10.475], [3.481, 4.942, 10.352], [6.342, 2.041, 7.43], [6.685, 10.154, 3.092]], "O": [[0.019, 0.002, 1.104], [3.008, 4.695, 3.649], [9.821, 1.039, 5.029], [2.847, 0.479, 8.631], [0.852, 8.011, 1.064], [5.015, 3.172, 6.301], [1.904, 10.347, 3.084], [6.108, 6.836, 1.033], [9.39, 5.755, 7.735], [7.538, 2.626, 8.909], [3.705, 6.299, 8.534], [4.814, 5.972, 6.026], [2.859, 2.113, 3.175], [6.978, 5.811, 8.923], [7.216, 3.662, 0.715], [1.401, 7.441, 9.249], [7.617, 10.116, 4.921], [5.365, 0.627, 9.897], [6.151, 1.176, 1.668], [5.609, 9.495, 1.107], [10.269, 3.006, 7.166], [2.888, 9.164, 10.593], [4.013, 3.831, 1.311], [0.686, 3.941, 1.557], [5.13, 3.12, 3.672], [7.53, 2.012, 5.636], [3.596, 0.501, 1.257], [9.846, 6.02, 2.446], [8.557, 3.214, 3.078], [8.566, 0.176, 2.316], [4.682, 7.399, 3.135], [8.458, 0.232, 7.252], [1.806, 6.996, 4.102], [2.915, 8.635, 7.406], [5.822, 8.463, 8.748], [5.232, 0.403, 6.869], [9.21, 5.761, 10.47], [2.167, 0.938, 5.764], [4.518, 0.103, 3.737], [8.717, 8.81, 0.796], [10.063, 2.955, 10.376], [10.368, 8.792, 3.693], [4.62, 3.711, 9.098], [7.599, 7.349, 6.574], [7.74, 4.717, 5.908], [0.008, 8.943, 6.594], [6.532, 5.416, 3.328], [9.653, 6.416, 5.196], [7.227, 8.023, 3.145], [3.045, 6.712, 0.616], [1.949, 2.239, 10.505], [1.558, 6.275, 6.94], [1.42, 4.629, 9.789], [8.491, 0.42, 10.316], [0.199, 0.15, 8.818], [0.416, 3.779, 4.7], [8.6, 7.86, 9.117], [2.344, 3.487, 7.365]], "Si": [[8.545, 6.051, 6.299], [3.758, 3.506, 2.851], [6.179, 6.84, 2.704], [5.135, 0.335, 0.727], [0.861, 3.421, 0.025], [2.008, 7.802, 10.696], [9.149, 10.391, 0.867], [8.554, 6.215, 9.076], [8.348, 0.61, 5.642], [3.206, 0.548, 2.851], [2.425, 7.168, 7.975]], "Zn": [[9.012, 7.448, 3.609], [1.373, 8.421, 2.91], [7.264, 1.817, 0.065], [6.424, 4.161, 9.748], [3.9, 4.619, 7.196], [1.217, 2.608, 5.992], [4.331, 7.979, 1.291], [5.755, 6.886, 7.552], [3.09, 2.387, 8.798], [0.704, 4.599, 7.819], [9.85, 7.22, 0.892], [0.595, 7.421, 5.592], [6.69, 3.386, 2.587], [5.913, 4.566, 5.064], [3.649, 6.42, 4.508]]}}, "structure_relaxed_by_dft": {"cubic_cell_side_angstrom": 10.69, "positions_angstrom": {"In": [[4.475, 9.931, 8.366], [8.827, 8.909, 7.34], [1.447, 10.319, 7.175], [9.503, 1.706, 8.67], [4.188, 1.509, 5.345], [10.454, 0.065, 3.375], [0.941, 5.147, 3.311], [9.148, 4.209, 1.391], [1.613, 0.173, 10.407], [9.148, 3.302, 5.077], [6.936, 8.279, 10.435], [3.466, 4.911, 10.315], [6.291, 2.094, 7.461], [6.653, 10.087, 3.104]], "O": [[0.012, 0.028, 1.125], [3.004, 4.672, 3.658], [9.772, 1.019, 5.053], [2.842, 0.464, 8.618], [0.836, 8.01, 1.029], [5.001, 3.217, 6.291], [1.891, 10.295, 3.07], [6.088, 6.81, 0.997], [9.389, 5.73, 7.717], [7.548, 2.656, 8.895], [3.694, 6.285, 8.51], [4.809, 6.004, 5.999], [2.815, 2.093, 3.137], [6.967, 5.821, 8.886], [7.196, 3.664, 0.739], [1.394, 7.439, 9.191], [7.569, 10.067, 4.946], [5.356, 0.647, 9.853], [6.134, 1.197, 1.669], [5.615, 9.484, 1.093], [10.251, 2.994, 7.154], [2.911, 9.113, 10.566], [4.014, 3.817, 1.309], [0.692, 3.936, 1.562], [5.081, 3.046, 3.686], [7.478, 2.013, 5.649], [3.58, 0.486, 1.236], [9.818, 5.996, 2.447], [8.523, 3.184, 3.091], [8.527, 0.144, 2.35], [4.658, 7.389, 3.091], [8.421, 0.237, 7.271], [1.812, 6.979, 4.067], [2.922, 8.623, 7.359], [5.822, 8.457, 8.712], [5.212, 0.454, 6.844], [9.183, 5.72, 10.452], [2.184, 0.946, 5.731], [4.505, 0.092, 3.718], [8.693, 8.772, 0.822], [10.031, 2.929, 10.366], [10.349, 8.748, 3.714], [4.637, 3.692, 9.079], [7.615, 7.344, 6.549], [7.721, 4.708, 5.895], [0.028, 8.933, 6.59], [6.47, 5.364, 3.295], [9.658, 6.371, 5.174], [7.197, 7.97, 3.141], [3.013, 6.667, 0.613], [1.949, 2.238, 10.464], [1.561, 6.26, 6.887], [1.394, 4.636, 9.763], [8.444, 0.393, 10.306], [0.197, 0.132, 8.81], [0.414, 3.741, 4.673], [8.619, 7.841, 9.103], [2.348, 3.489, 7.363]], "Si": [[8.546, 6.031, 6.282], [3.728, 3.478, 2.843], [6.145, 6.797, 2.668], [5.131, 0.35, 0.716], [0.854, 3.415, 0.028], [1.997, 7.767, 10.646], [9.117, 10.356, 0.891], [8.55, 6.196, 9.055], [8.287, 0.607, 5.659], [3.188, 0.529, 2.834], [2.424, 7.158, 7.922]], "Zn": [[8.977, 7.416, 3.604], [1.375, 8.391, 2.867], [7.255, 1.832, 0.056], [6.423, 4.197, 9.761], [3.882, 4.642, 7.16], [1.233, 2.613, 5.985], [4.302, 7.982, 1.253], [5.749, 6.902, 7.503], [3.11, 2.367, 8.765], [0.693, 4.601, 7.792], [9.82, 7.187, 0.889], [0.596, 7.449, 5.535], [6.645, 3.285, 2.587], [5.898, 4.572, 5.049], [3.647, 6.427, 4.48]]}}, "run_times": ["r²SCAN response to a field in our DFT code, 4 runs (98 to 101 atoms): 23 to 30 s each on one H100."]}